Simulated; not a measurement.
{"formula": "Co3PdN", "space_group": "Pm-3m", "property": "magnetic ground state among collinear orders", "method": {"name": "r²SCAN", "program": "dft", "known_error": "On metals of V to Ni other than oxides and halides in our tests, it told rightly whether a magnet has a net moment or is an antiferromagnet in 82 of 96, made strong magnets' net moments 14% too large on average, and gave moments to 13 of 22 that have no magnetic order. Its competing phases and elements may have used one too. Put on one zero, their energies agreed within 0.13 meV per atom in nine of ten, but about one magnetic run in fifty ended in another state."}, "notes": ["The moments are spins alone, and a site's is that within a sphere whose radius is about 0.4 of its atom's shortest bond.", "Moments that are too large can reverse the polarisation's sign, as they do in iron.", "In our tests r²SCAN made most magnetic metals' net moments too large, a few by over half. A weak moment can be several times too large, and even a large one may not be real."], "caution": "Some of these results are doubtful; see the notes after them.", "values": {"magnetic_order": "ferromagnetic", "kind_of_order_is_decided_in_this_method": true, "net_moment_μB_per_formula_unit": 5.67, "magnetisation_T": 1.21, "site_moments_μB": {"Co": 1.74, "Pd": 0.24, "N": 0.14}, "spin_polarisation_at_fermi_level_percent": -82, "list_of_orders": [{"order": "parallel spins", "energy_meV_per_magnetic_atom": 0}, {"order": "spins opposed in 1/3 of the Co–Co pairs at 2.68 Å and 1/3 of the bridged Co–Co pairs at 3.79 Å", "energy_meV_per_magnetic_atom": 120}, {"order": "spins opposed in 1/4 of the Co–Co pairs at 2.68 Å and half of the bridged Co–Co pairs at 3.79 Å", "energy_meV_per_magnetic_atom": 121}, {"order": "spins opposed in half of the Co–Co pairs at 2.68 Å and all of the bridged Co–Co pairs at 3.79 Å", "energy_meV_per_magnetic_atom": 213}]}, "measured": ["Measured on Co3PdN (Pm-3m): ordered moment 1.2 μB (film, for Co, magnetometry)."], "structure": {"cell": {"a": 3.79}, "sites": [["Co", "3c", 0, 0.5, 0.5], ["Pd", "1a", 0, 0, 0], ["N", "1b", 0.5, 0.5, 0.5]], "relaxed_in": "r²SCAN", "starting_structure": "a calculated one, made by putting other elements into a structure from the Materials Project or the Crystallography Open Database and relaxing it with the learned potential PET-OMat"}, "ground_state": {"method": "r²SCAN", "program": "dft", "energy_above_hull_meV_per_atom": 0}, "notes_on_the_results": {"notes": ["By their coarse meshes of k-points, the list's energies can be several meV off.", "The polarisation is averaged over about 0.1 eV, and is negative since it favours the minority spin.", "The pairs that N bridges at over 140° are Co–N–Co at 3.79 Å (180°).", "This is the lowest state found from eight collinear starts. The list's distances and energies, per Co, are from rougher runs with fewer k-points, on the structure relaxed from parallel spins. With the two compared states relaxed and with the full k-points, the best other state lies 91 meV per Co higher. The list leaves out further states, from +184 up."]}}